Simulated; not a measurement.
{"film": "amorphous In–Ga–Mg oxide (In:Ga:Mg = 1:1:1)", "defect": "one added H", "series": "Added H atoms in amorphous In–Ga–Mg oxide (In:Ga:Mg = 1:1:1), from site to site", "method": "Plane-wave PAW DFT in our DFT code, at the one k-point (¼, ¼, ¼) and at the film's own fixed lattice. r²SCAN found the structures, with the middle of a smooth cutoff at 330 eV in the searches and then at 540 eV. HSE06, DD-PBE0 and HISS are single points at those structures, at 510 eV. DD-PBE0 has 1/ε∞ = 0.3 of exact exchange, by the film's calculated ε∞, and HISS is a double range-separated hybrid. An even number of electrons was relaxed without spin, and then tested for a lower magnetic state in r²SCAN, but in the hybrids only at saddles with a narrow gap. \"HSE06, relaxed\" is no single point, but has each structure converged again in HSE06. At each charge DFT relaxed starting structures about the site, and for a full shell that stayed there a learned potential proposed more. The lowest form at the site was taken, which needn't be the lowest in the cell. Where hops were searched, it then settled, step by step, into any lower minimum that it reaches with its electrons kept, either over less than 0.2 eV or, if that minimum is no hop away, by a way no higher than its lowest hop. Values are for the settled form unless they say otherwise. H was searched throughout one sphere, of radius 3.5 Å about an O, so its forms lie at different places. At +1 it's a hydroxyl. At −1 it was searched as H⁻ on metal, and separately as a hydroxyl beside two electrons that metals trap within 4.2 Å of the H, and a level takes the lower of those in each method unless it says otherwise. That second search mostly began by drawing two metals together as the O between them made way, or by making room for a lone pair on any Sn, Sb or Ge. It had no learned potential, hops or settling, so how fast its form arises is unknown, and charge 0 wasn't started from it. A formation energy has the Fermi level at the conduction edge, counts O from ½O₂ and H from ½H₂ at rest, and has Kumagai and Oba's correction for a charge's images. A level (q/q′) is the Fermi level at which those charges tie. Levels are counted from the same method's conduction edge in the perfect cell, with its atoms at rest, so a negative one is in the gap and a positive one in the band. That edge is at Γ, from a 2×2×2 mesh. Electrons that spread over more than a quarter of the atoms are the band's, and give no value. Atoms' shares and charges, lengths and harmonic wavenumbers are r²SCAN's. A free energy adds the ideal gas and three modes for each atom that comes or goes, and no other change in the film's vibrations or edges. To see whether the glass itself had relaxed, each full shell's form was undone, with any missing O put back in the best of up to 25 holes. A form one hop away wasn't, and may include such a gain. It's the end of one of the lowest few hops, and others may end lower. A metal counts as bonded to O and to H within 2.65 and 2.45 Å for In, 2.35 and 2.2 Å for Ga and 2.65 and 2.45 Å for Mg. A bond to O is broken or made if it passes that by 0.15 Å on both sides. Coordinates are in Å from the O, the vacant site, the H or the middle of two H.", "film's_making": "The film is modelled by 6 cubic and periodic cells of 154 atoms, with no surface and no hydrogen of their own. They're fully oxidised (In at +3, Ga at +3, Mg at +2), so no cation dopes them, and they have no carriers. A learned potential cooled each from a melt, at 30 K/ps from 1,900 to 700 K, at no pressure. Its cations began mixed at random, and cells so small can't show whether they would separate. r²SCAN relaxed the cells to zero pressure, though a cube keeps a shear stress, mostly of 1 to 2 GPa, and aged them: it put a vacancy (neutral, and +2) or a proton at each O, or a hydride beside each metal atom, relaxed, undid that and relaxed again, and kept forms that were over 0.04 eV lower with no O–O or metal–metal bond. A wider search can still find lower ones. A sputtered or ALD film isn't made so, and its structure may differ.", "known_errors": "A random sample of defects was repeated, across some tens of amorphous oxides of In or Sn with various other cations. At the same structures, 34 r²SCAN levels differed in VASP by 0.03 eV, and 70 formation energies by 0.05 (root mean squares; 2 and 4% of the gap). From each method's conduction edge, 136 levels lay on average 0.53 eV higher in r²SCAN than in the RPA with G₀W₀'s edge, and 0.38 higher in HSE06 (20 and 14% of G₀W₀'s gap). DD-PBE0's and HISS's differed from the RPA's by 2 and 4% of it (root mean squares), though their gaps are 19 and 23% wider. None of those was a one-electron level, or that of a hydroxyl's own search. At 16 sites in ten oxides with other cations than In, Ga and Zn, about 50% more starts were added to r²SCAN's search for a hydroxyl at −1. Fourteen kept their energy within 0.05 eV. One came out 0.09 eV higher, and one 0.74 lower, which lowers its level by about a third of r²SCAN's gap. The following tests are of the same methods in amorphous In–Ga–Zn oxides. At 34 sites r²SCAN's search was repeated with twice the effort and another seed. Of their 60 forms, 49 kept their energy within 0.05 eV. Seven came out lower, by up to 0.4 eV (about 30% of r²SCAN's gap), and four higher, by up to 0.75. Forms in five compositions were relaxed again in cells eight times as large, in r²SCAN at the lower cutoff and with no new search. Some bare vacancies then gave their electrons to the band, and fell by 0.4 to 1.5 eV (30% of r²SCAN's gap or more), so the small cell can hold forms that a film wouldn't. They were all three neutral ones whose filled level lay within 0.3 eV of the conduction edge, three of 13 from there to 0.7, and seven of nine at +1 within 0.6, but none of 13 deeper forms. With electrons kept at the defect, 39 levels moved by 0.05 eV (root mean square; 4% of that gap), and 81 formation energies by 0.06, but 20 others, in which more than five atoms move over 0.5 Å, by 0.18 (15%). Those tests were made before the hydroxyl was searched at −1. With about twice the starts its energy stayed within 0.05 eV at 17 of 24 sites, fell at six, by up to 0.3 eV (about 25% of r²SCAN's gap), and rose at one, by 0.4. A site then also starts from the whole cell's other minima, which lowered about one in eight, by a median of 0.3 eV and up to 1.2. Others may be missed by as much. In cells eight times as large, 20 forms with two electrons trapped beside one H were relaxed again too. Five of the nine whose filled level lay over r²SCAN's conduction edge or within 0.3 eV of it gave them to the band, but none of 11 deeper ones. With their electrons kept, their levels moved by 0.05 eV (root mean square; 3% of r²SCAN's gap). With the hydroxyl, 13 r²SCAN levels differed in VASP by 0.02 eV (2% of the gap), and 11 lay on average 0.57 eV over the RPA's, HSE06's 0.36 over, DD-PBE0's 0.04 under and HISS's 0.06 over (19, 12, 1 and 2% of G₀W₀'s gap). The correction for images puts its whole charge at the H, which by a model of two point charges lowers its level by about 0.02 eV.", "lab_check": "Nothing that this method gives for defects in this film has been checked against measurements. Against six measured amorphous oxides with Sn or Mg, HSE06's gaps were on average 31% too narrow, and HISS's and DD-PBE0's 12 and 15% off (root mean squares). What follows is of the same method in oxides of In, Ga and Zn alone. We found no measured thermodynamic level or formation energy of this defect in an amorphous film, so those and their trends with composition are unchecked. r²SCAN and HSE06 make H a shallow donor in crystalline ZnO, In₂O₃ and β-Ga₂O₃, as H or muonium is observed to be, while DD-PBE0 and HISS put its (+1/−1) level 0.3 eV under β-Ga₂O₃'s conduction edge. In dense amorphous InGaZnO₄ each method makes the lowest H⁺ stabler than the lowest H⁻ up to the conduction edge, in all eight cells, and in HSE06 no neutral atom was stable at any of 58 sites, as measured carriers and muons imply. A hydroxyl beside two trapped electrons, which was searched after that check, is stabler than the cell's lowest H⁺ at the edge in one of them in DD-PBE0 and HISS, and in none in r²SCAN or HSE06. With no bar set, H⁻'s filled level there (at the 50 or so sites where it stood out from the valence band) was on average 27% shallower in HSE06 than a measured state that grows with H but may be OH's, and 3 to 6% deeper in HISS and DD-PBE0. Five of hydrogen's harmonic wavenumbers in crystalline ZnO and In₂O₃ were 5.3% from measured ones in r²SCAN (root mean square, with the stretches' anharmonicity taken out), which just misses our bar of 5%. HSE06's gap of amorphous InGaZnO₄ is 21% under measured ones, and DD-PBE0's and HISS's are 8 to 9% over.", "cell": {"atoms": "In22 Ga22 Mg22 O88", "side_Å": 12.43, "film's_density_g/cm³": 5.2}, "site": "cell 1, site 88, an O that was chosen at random, apart from its cell's others", "cell's_gap_eV": {"r²SCAN": 2.1, "HSE06": 3.09, "DD-PBE0": 4.25, "HISS": 3.97, "HSE06, relaxed": 3.17}, "calculated_static_permittivity_in_the_correction": 12.0, "charges": [{"charge": "+1", "starting_structures": "55, of which 14 went to another place or bonding", "hydrogen_is": "a hydroxyl", "hydrogen": [{"nearest_O_Å": 0.992, "next_O_Å": 1.6, "between_those_O_Å": 2.57, "nearest_O's_metals": "Mg at 2.04 Å (5 O), Mg at 2.12 Å (5 O), In at 2.25 Å (6 O)", "Bader_charge_e": 0.61}], "from_the_chosen_site_Å": 1.74, "film's_change": {"furthest_move": "Mg by 0.59 Å", "move_over_0.5_Å": "1 Mg", "bonds_broken": "1 Mg–O"}, "atoms_within_3.5_Å_xyz": "H 0.00 0.00 0.00; O 0.62 0.14 0.76; O -1.15 -0.56 -0.96; Mg 0.42 -2.15 -0.96; Mg 1.49 1.97 0.54; In -0.95 0.92 2.18; Mg 1.14 -1.69 1.69; O 0.78 2.31 -1.34; Ga -2.65 -0.92 0.02; O -0.34 -2.81 0.88; Ga -1.03 -0.51 -2.81; O -2.37 -0.71 1.83; O 0.62 -1.36 -2.79; Mg 1.42 1.02 -2.68; O 2.41 -2.13 0.11; O 0.02 -1.00 3.16; O 0.33 2.60 2.05", "H's_wavenumbers_cm⁻¹": [3133, 1138, 962], "formation_energy_eV": {"r²SCAN": -0.73, "HSE06": -0.64, "DD-PBE0": -0.19, "HISS": -0.37, "HSE06, relaxed": -0.61}, "of_which_the_images'_correction_in_r²SCAN_eV": 0.13, "to_add_for_a_free_energy_eV": {"for its H, against 0.05 bar of H₂": {"250 °C": 0.57}}}, {"charge": "0", "searched_without": "any start from the hydroxyl beside trapped electrons, which with one electron may be a form too, and the lowest", "starting_structures": "2, of which 2 gave electrons to the conduction band", "no_form": "r²SCAN found none here, and the hybrids weren't tried."}, {"charge": "−1", "searched_as": "H⁻ on metal", "starting_structures": "45, of which 7 went to another place or bonding and 2 gave electrons to the conduction band", "hydrogen_is": "H on metal", "hydrogen": [{"nearest_O_Å": 2.682, "its_metals": "Mg at 1.91 Å (4 O), Mg at 1.92 Å (4 O)", "Bader_charge_e": -0.76}], "from_the_chosen_site_Å": 3.03, "film's_change": {"furthest_move": "O by 1.32 Å", "move_over_0.5_Å": "2 O and 1 In", "bonds_broken": "1 In–O and 1 Mg–O", "bonds_made": "2 In–O"}, "atoms_within_3.5_Å_xyz": "H 0.00 0.00 0.00; Mg -1.59 1.03 0.26; Mg 0.67 1.09 -1.43; Ga 2.19 -1.27 0.01; O -1.06 2.12 -1.26; O 0.27 2.10 1.74; O 2.64 0.43 -0.61; O 1.14 -2.44 -0.84; O -1.25 -1.18 -2.31; O 1.96 -1.25 1.82; In 2.18 1.98 0.99; Ga -2.50 -1.60 -1.00; Mg -0.13 -3.16 0.42; O -1.93 -2.48 0.54; O -1.02 -0.86 2.93; O 1.13 0.14 -3.02; O -3.27 -0.01 -0.43; Ga 0.61 -1.73 2.91; O 1.61 2.88 -1.04", "H's_wavenumbers_cm⁻¹": [1131, 1084, 711], "highest_filled_Kohn–Sham_level_with_over_8%_on_H,_where_near_or_over_the_valence_edge_eV": {"r²SCAN": -1.79, "HSE06": -2.65, "DD-PBE0": -3.79, "HISS": -3.46, "HSE06, relaxed": -2.74}, "formation_energy_eV": {"r²SCAN": 0.93, "HSE06": 0.79, "DD-PBE0": 0.28, "HISS": 0.43, "HSE06, relaxed": 0.74}, "of_which_the_images'_correction_in_r²SCAN_eV": 0.1, "to_add_for_a_free_energy_eV": {"for its H, against 0.05 bar of H₂": {"100 °C": 0.3}}}, {"charge": "−1", "searched_as": "a hydroxyl beside two trapped electrons", "starting_structures": "72, of which 15 went to another place or bonding, 9 gave electrons to the conduction band and 10 trapped their charge elsewhere in the film", "hydrogen_is": "a hydroxyl", "hydrogen": [{"nearest_O_Å": 0.966, "next_O_Å": 2.19, "between_those_O_Å": 2.81, "nearest_O's_metals": "Mg at 2.02 Å (5 O), Mg at 2.04 Å (4 O)", "Bader_charge_e": 0.57}], "trapped_electrons": {"of_the_highest_filled_level": "Ga with 3 O has 21% (and gains 0.58 e), In with 4 O has 20% (and gains 0.56 e)", "closest_of_those_metals": "Ga–In at 2.68 Å, against 3.14 in the perfect film"}, "from_the_chosen_site_Å": 2.43, "film's_change": {"furthest_move": "O by 2.72 Å", "move_over_0.5_Å": "4 O and 3 In", "bonds_broken": "7 In–O, 1 Ga–O and 2 Mg–O", "bonds_made": "6 In–O and 2 Mg–O"}, "atoms_within_3.5_Å_xyz": "H 0.00 0.00 0.00; O -0.29 -0.16 -0.91; O 1.64 -1.16 0.88; O 0.11 2.05 0.84; Mg -1.96 0.99 -0.74; O -1.30 -0.91 1.88; Ga 1.94 -1.31 -0.96; Mg 0.48 1.00 -2.36; Ga 0.31 -1.79 1.92; In 2.00 2.00 0.05; Mg -1.20 1.30 2.21; O 2.49 0.32 -1.61; Mg -0.43 -3.16 -0.65; O -1.30 2.10 -2.18; O 1.07 -2.66 -1.76; O -2.89 1.50 0.92; O -2.28 -2.57 -0.54", "H's_wavenumbers_cm⁻¹": [3710, 878, 617], "trapped_electrons'_Kohn–Sham_level_eV": {"r²SCAN": -1.04, "HSE06": -1.65, "DD-PBE0": -2.69, "HISS": -2.21, "HSE06, relaxed": -1.75}, "formation_energy_eV": {"r²SCAN": -0.25, "HSE06": -0.53, "DD-PBE0": -1.02, "HISS": -0.82, "HSE06, relaxed": -0.59}, "of_which_the_images'_correction_in_r²SCAN_eV": 0.07, "relaxed_at_+1,_in_r²SCAN_at_the_lower_cutoff": {"over_the_form_given_at_+1_eV": 1.27, "film's_furthest_atom_from_its_first_place_Å": 1.84}}], "level_(+1/−1)_from_the_conduction_edge_eV": {"r²SCAN": 0.24, "HSE06": 0.05, "DD-PBE0": -0.42, "HISS": -0.22, "HSE06, relaxed": 0.01}, "that_level_with_each_form_at_−1_eV": {"searched as H⁻ on metal": {"r²SCAN": 0.83, "HSE06": 0.71, "DD-PBE0": 0.23, "HISS": 0.4, "HSE06, relaxed": 0.68}, "searched as a hydroxyl beside two trapped electrons": {"r²SCAN": 0.24, "HSE06": 0.05, "DD-PBE0": -0.42, "HISS": -0.22, "HSE06, relaxed": 0.01}}, "stable_charge_at_the_conduction_edge,_before_any_hop": {"r²SCAN": "+1", "HSE06": "+1", "DD-PBE0": "−1", "HISS": "−1", "HSE06, relaxed": "+1"}, "those_methods_agree_on_it": false, "notes": ["In the second form at −1, the film doesn't go back once the defect is undone, but in r²SCAN stays 0.59 eV over where it began."], "note_on_the_runs": "A run of rough relaxations has up to four, with the time of all and the steps of the longest.", "run_times": ["rough r²SCAN relaxations of a search, in our DFT code, 52 runs (154 to 155 atoms): 51 to 1,868 s each on 4 vCPUs (AMD EPYC, Intel Xeon).", "relaxations with a learned potential, and not DFT, 2 runs (155 atoms): 5 to 10 s each on one shared H100.", "r²SCAN relaxation and single point, in our DFT code, 5 runs (154 to 155 atoms): 144 to 276 s each on 8 vCPUs (AMD EPYC, Intel Xeon).", "single points in HSE06, DD-PBE0, HISS, with the search for lower states, in our DFT code, 4 runs (154 to 155 atoms): 36 to 50 s each on one H100.", "HSE06 relaxation and single point, in our DFT code, 4 runs (154 to 155 atoms): 22 to 25 s each on one H100.", "r²SCAN force constants by finite differences, in our DFT code, 3 runs (155 atoms): 218 to 694 s each on 8 vCPUs (AMD EPYC, Intel Xeon).", "the molecule H₂ in each method, in our DFT code (2 atoms): 104 s on 8 vCPUs (AMD EPYC).", "single points in r²SCAN, HSE06, DD-PBE0, HISS, with the search for lower states, in our DFT code (154 atoms): 129 s on one H100.", "single points in HSE06, with the search for lower states, in our DFT code (154 atoms): 35 s on one H100."]}